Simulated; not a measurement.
{"fragment": "H", "formula": "H", "covered_by": "O*, 16 in the cell, or 9.1 a nm²", "face": "Mo(110)", "about": "Part of a network of reactions for the thermal atomic layer deposition of Mo on itself. The slab was cut from the crystal at rev-vdW-DF2's lattice (a = 3.149 Å), and is 6.7 Å thick, with its lowest 50% of atoms held. In rev-vdW-DF2's tests of this slab with Cl, CO and an adatom, a finer k-mesh than the energies' moved an energy of adsorption by up to 0.03 eV (1.5%), a wider cell (where the site was the same) by 0.02 eV (0.8%), and more held layers by 0.02 eV (0.9%), where the percentages are of those energies' mean size. ", "method": "Plane-wave PAW DFT in our DFT code. rev-vdW-DF2 made the structures and vibrations, from starts that learned potentials proposed, and r²SCAN+rVV10, optB88-vdW and RPBE are single points on those structures. optB88-vdW is close kin to rev-vdW-DF2, so their agreement shows little. RPBE has no dispersion, so it binds large fragments too weakly, to the slab and to each other. A star marks what is adsorbed. Energies are electronic, with no zero-point energy unless they say so. PET-MAD ran with D3 dispersion. The slab is Mo100, with its lowest 50 atoms held, in a cell of 1.75 nm² by 20 Å, with a dipole correction. Its k-mesh is 2×2 shifted for structures and 3×3 for energies, which are extrapolated from a Gaussian smearing of 0.2 eV. Each energy had a search for lower electronic states. rev-vdW-DF2's also tested for a magnet, and the other methods have spin only where it found one. In a bond or a structure the slab's atoms are marked (s) and the layer's (l), and z is from the slab's highest atom under the layer alone. Atoms count as bonded within 1.22 times the sum of their covalent radii plus 0.1 Å, and hollows of different stacking aren't told apart. Wavenumbers are with the slab held still, so by the reduced mass the stretch of a bond to one of its atoms is too low, by up to about half where that atom is much the lighter. The layer is held still too, so the stretch of a heavy atom's bond to one of its light atoms can be several times too low. The layer's copies are spectators, and whatever the equation names is added to them. Every structure has that same count, which stay whole on the slab but are arranged anew, and its energy is taken against the layer alone, as its own search arranged it, which needn't be the lowest way. What is added can squeeze the spectators into the rest of a small cell, which can cost more than on a wide face at this coverage. Only a metal atom that is added, bare or in a complex, may bond to spectators, and not if one of its ligands is their like. Any other bond to one counts as another species, and so as another step. Whether such a layer would form, or last at a process's temperature, isn't tested here.", "the_layer_alone_in_rev-vdW-DF2": {"copies_by_their_bonds": {"O to 3 Mo": 15, "O to 4 Mo": 1}}, "known_errors": ["Against 9 binding energies of H, O and small molecules on Ru, Rh and Ir, derived from measurements, the mean absolute error was 0.33 eV (29% of the mean size) in rev-vdW-DF2, 0.49 (43%) in r²SCAN+rVV10, 0.33 (29%) in optB88-vdW and 0.29 (25%) in RPBE. In rev-vdW-DF2, all of them were too strong. RPBE's error is mostly that of NH₃ and two alkanes, which it binds too weakly or not at all. In rev-vdW-DF2, 7 differences between them of over 0.2 eV (0.61 on average) were 25% off, and 100% had the right sign. So rev-vdW-DF2 missed our pass mark (0.2 eV and 25%, with differences under 50% off and 85% right in sign). Trends between faces are barely tested. No measured case had a halogen, a precursor or a large ligand, or was on Mo or a compound.", "That check is of clean faces. Among spectators only two values were checked, water's binding among O on Ru and CO's barrier to burning among O on Rh (with 0.44 of a layer, against the measured 0.5), and the mean absolute error was 0.18 eV (20% of the mean size) in rev-vdW-DF2, 0.33 (37%) in r²SCAN+rVV10, 0.18 (21%) in optB88-vdW and 0.27 (30%) in RPBE. These are too few for a pass.", "A lower arrangement may exist. A fragment that is no step's reactant has seldom had such a start.", "Of 161 random states and tops on covered faces, a search twice as long from another seed found one lower by over 0.1 eV for 29 (18%), by 1.12 eV at most, and only a higher one for 25. It found one for 1 of the 2 that had none.", "In 14 random cases with no spin in the narrower cells, VASP's r²SCAN+rVV10 gave the saddles' heights over their two ends within 0.008 eV of this program's on average (1.0% of their mean size), and 0.04 eV at worst."], "search": "The learned potential PET-MAD relaxed 56 starts, and then 32 changes to the lowest. Another learned potential relaxed the lowest again. DFT relaxed 3 of the proposed structures.", "reaction": "0.5 H2(g) → H*", "its_energy_eV": {"covered": {"rev-vdW-DF2": -0.54, "r²SCAN+rVV10": -0.66, "optB88-vdW": -0.5, "RPBE": -0.4, "range": "0.26 eV, 50% of their mean size (0.16 eV without RPBE)", "signs": "agree"}, "clean": {"rev-vdW-DF2": -0.7, "r²SCAN+rVV10": -0.81, "optB88-vdW": -0.67, "RPBE": -0.58}}, "rise_from_the_clean_face_eV": {"rev-vdW-DF2": 0.16, "r²SCAN+rVV10": 0.16, "optB88-vdW": 0.17, "RPBE": 0.18, "range": "0.02 eV, 12% of their mean size (0.01 eV without RPBE)", "signs": "agree"}, "in_rev-vdW-DF2": {"bonded": "H to 3 Mo", "bonded_on_the_clean_face": "H to 3 Mo", "bonds_to_the_slab_Å": {"H1–Mo(s)": [1.89, 2.07, 2.09]}, "bader_charge_e": -0.4, "work_function_eV": {"the_layer_alone": 5.62, "with_it": 5.66}, "wavenumbers_cm-1": "636 766 1328", "to_the_nearest_spectators_Å": ["H1–O(l) 2.72", "H1–O(l) 2.86", "H1–O(l) 3.03"], "structure_Å": "H1 0.00 0.00 0.97; Mo(s) -1.52 -0.87 -0.14; Mo(s) 1.17 -0.82 -0.26; Mo(s) 0.36 1.67 -0.22; O(l) -0.91 2.56 1.02; O(l) -2.85 0.04 1.05; O(l) 2.46 -1.77 1.01"}, "notes": ["Some of the clean face's values are from a cell of another width."], "run_times": ["a search for a fragment's layers with the learned potential PET-MAD (137 atoms): 3,365 s on 16 vCPUs (AMD EPYC).", "anneals by molecular dynamics, and relaxations with a learned potential, and not DFT (116 atoms): 121 s on one shared H100.", "relaxations with a learned potential, and not DFT, 2 runs (116 to 117 atoms): 1 to 2 s each on one shared H100.", "rev-vdW-DF2 relaxation of a slab in our DFT code, 8 runs (116 to 117 atoms): 97 to 342 s each on 16 vCPUs (AMD EPYC, Intel Xeon).", "rev-vdW-DF2 single point on a slab in our DFT code, with a search for lower electronic states, 4 runs (116 to 117 atoms): 41 to 479 s each on 16 vCPUs (AMD EPYC).", "a search for a fragment's poses with the learned potential PET-MAD (101 atoms): 42 s on 16 vCPUs (AMD EPYC).", "a search for a fragment's poses among spectators with the learned potential PET-MAD (117 atoms): 208 s on 16 vCPUs (AMD EPYC).", "r²SCAN+rVV10 single point on a slab in our DFT code, with a search for lower electronic states, 2 runs (116 to 117 atoms): 280 to 307 s each on 16 vCPUs (AMD EPYC).", "optB88-vdW single point on a slab in our DFT code, with a search for lower electronic states, 2 runs (116 to 117 atoms): 74 s each on 16 vCPUs (AMD EPYC).", "RPBE single point on a slab in our DFT code, with a search for lower electronic states, 2 runs (116 to 117 atoms): 62 to 95 s each on 16 vCPUs (AMD EPYC).", "rev-vdW-DF2 force constants of an adsorbate by finite differences in our DFT code (117 atoms): 178 s on 16 vCPUs (AMD EPYC)."]}